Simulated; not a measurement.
{"step": "H2O2* → 2 OH*", "face": "Ir(111)", "about": "Part of a network of reactions for the thermal atomic layer deposition of Ir on itself. The slab was cut from the crystal at rev-vdW-DF2's lattice (a = 3.859 Å), and is 11.1 Å thick, with its lowest 67% of atoms held. In rev-vdW-DF2's tests of this slab with Cl, CO and an adatom, a finer k-mesh than the energies' moved an energy of adsorption by up to 0.02 eV (1.0%), a wider cell (where the site was the same) by 0.05 eV (2.3%), and more held layers by 0.06 eV (2.9%), where the percentages are of those energies' mean size.", "method": "Plane-wave PAW DFT in our DFT code. rev-vdW-DF2 made the structures and vibrations, from starts that learned potentials proposed, and r²SCAN+rVV10, optB88-vdW and RPBE are single points on those structures. optB88-vdW is close kin to rev-vdW-DF2, so their agreement shows little, and RPBE has no dispersion, so it binds large fragments too weakly. A star marks what is adsorbed. Each fragment is alone in its cell on a clean face, where a film that grows is crowded and rough. Energies are electronic, with no zero-point energy unless they say so. The slab is Ir96, with its lowest 64 atoms held, in a cell of 1.03 nm² by 27.5 Å, with a dipole correction. Its k-mesh is 2×2 shifted for structures and 3×3 shifted for energies, which are extrapolated from a Gaussian smearing of 0.2 eV. Each energy had a search for lower electronic states. rev-vdW-DF2's also tested for a magnet, and the other methods have spin only where it found one. Wavenumbers are with the slab held still, so by the reduced mass the stretch of a bond to one of its atoms is too low, by up to about half where that atom is much the lighter. Reactants and products are each at their lowest found, and apart, from runs that aren't among those timed here. Free molecules and solids were relaxed in rev-vdW-DF2 too, in cells and meshes of their own, and each method has one cutoff for them and the slab. Atoms count as bonded within 1.22 times the sum of their covalent radii plus 0.1 Å, and hollows of different stacking aren't told apart.", "search": "The learned potential PET-MAD began 18 scans and 40 guesses with the bonds half made, and refined the lowest, which it also tried at 24 other places. Another learned potential climbed from 32 copies of the lowest tops. DFT tried 3 of the lowest paths, and a lower one may exist. Moves between sites and conformers are taken to be faster than the step. One calculator jumped between all these structures, which is the likely cause of any warning on its trajectory's energy.", "known_errors": ["Against 15 barriers of small molecules on Ru, Rh, Ir and NiAl, derived from measurements (three are those of functionals that match molecular beams, one of them RPBE), the mean absolute error was 0.41 eV (46% of the mean size) in rev-vdW-DF2, 0.50 (55%) in r²SCAN+rVV10, 0.35 (39%) in optB88-vdW and 0.16 (18%) in RPBE. On average rev-vdW-DF2 put the 7 from the gas 0.56 eV (77%) too low, the 5 splittings on the surface 0.29 eV (31%) too low and the 3 recombinations 0.28 eV (22%) too high. In rev-vdW-DF2, 29 differences between them of over 0.2 eV (0.87 on average) were 58% off, and 86% had the right sign. So rev-vdW-DF2 missed our pass mark (0.2 eV and 25%, with differences under 50% off and 85% right in sign). RPBE met it. Trends between faces are barely tested. No measured case had a halogen, a precursor or a large ligand, or was on Mo or a silicide.", "A random 162 steps were searched again on PET-MAD alone, about three times as hard and from another seed. In rev-vdW-DF2 its top was over 0.1 eV lower (about 14% of a typical barrier) in 24, and that much higher in 11. Only 10 of the lower ones were converged saddles that lead to the products, and those were at most 0.5 eV lower.", "As a test of the program alone, VASP made r²SCAN+rVV10 single points on the same structures for 1099 steps of smaller fragments without spin. Its barriers differed from our DFT code's by a mean 0.004 eV (0.6% of their mean size), and by at most 0.03."], "outcome": "The top is a saddle that was converged on DFT's forces, with a negative curvature along its mode. DFT relaxations from its two sides gave the structures before and after it. Those could stop at 0.05 eV/Å, so either may be a shelf and no true minimum.", "top_above_the_reactants_eV": {"rev-vdW-DF2": 0.07, "r²SCAN+rVV10": 0.11, "optB88-vdW": 0.07, "RPBE": 0.14, "range": "0.07 eV, of values near zero (0.04 eV without RPBE)"}, "top_above_the_free_molecule_eV": {"rev-vdW-DF2": -0.59, "r²SCAN+rVV10": -0.73, "optB88-vdW": -0.6, "RPBE": 0.07, "range": "0.80 eV, 161% of their mean size (0.14 eV without RPBE)", "signs": "differ, but only by RPBE's"}, "reaction_energy_eV": {"rev-vdW-DF2": -2.38, "r²SCAN+rVV10": -2.59, "optB88-vdW": -2.38, "RPBE": -2.07, "range": "0.52 eV, 22% of their mean size (0.21 eV without RPBE)", "signs": "agree"}, "rates": {"about": "By transition-state theory, at kT/h over the highest in free energy of the top and the two sides, with no tunnelling, diffusion or count of equivalent paths. Where two fragments meet, a constant is per site, and is to be multiplied by both coverages. The adsorbate's atoms vibrate harmonically on a rigid slab, with imaginary modes and those under 50 cm⁻¹ raised to that, which understates the entropy of what is loosely bound.", "°C": [200, 300, 400], "forward": {"rev-vdW-DF2_zero_point_change_to_the_top_eV": -0.03, "rev-vdW-DF2_prefactor_over_the_top_at_300_°C_per_s": "4.8e+12", "log10_rate_constant_per_s": {"rev-vdW-DF2": [12.1, 12.3, 12.4], "r²SCAN+rVV10": [11.8, 12.0, 12.1], "optB88-vdW": [12.2, 12.3, 12.4], "RPBE": [11.4, 11.7, 11.8], "range": [0.8, 0.6, 0.6], "range_without_RPBE": [0.4, 0.3, 0.3]}}, "backward": {"rev-vdW-DF2_zero_point_change_to_the_top_eV": -0.03, "rev-vdW-DF2_prefactor_over_the_top_at_300_°C_per_s": "1.0e+14", "log10_rate_constant_per_s": {"rev-vdW-DF2": [-11.9, -7.3, -4.1], "r²SCAN+rVV10": [-14.5, -9.5, -5.9], "optB88-vdW": [-11.7, -7.2, -4.0], "RPBE": [-9.4, -5.2, -2.3], "range": [5.1, 4.3, 3.6], "range_without_RPBE": [2.8, 2.3, 1.9]}}, "from_the_gas": {"about": "Of an ideal gas that is trapped at every collision, and then either leaves or takes this step, on 15 sites a nm².", "collisions_per_site_and_s_at_10_Pa": [14000.0, 13000.0, 12000.0], "log10_chance_per_collision": {"rev-vdW-DF2": [0.0, 0.0, 0.0], "r²SCAN+rVV10": [0.0, 0.0, 0.0], "optB88-vdW": [0.0, 0.0, 0.0], "RPBE": [-3.9, -3.6, -3.4], "range": [3.9, 3.6, 3.4], "range_without_RPBE": [0.0, 0.0, 0.0]}}}, "in_rev-vdW-DF2": {"apart": {"H2O2*": "O to 1 Ir", "OH*": "O to 2 Ir"}, "along_the_path": {"before": {"eV_against_the_top_on_the_structures_mesh": -0.06, "parting_O1–O3_Å": 1.49, "bonded": "O to 1 Ir"}, "top": {"eV_against_the_top_on_the_structures_mesh": 0.0, "parting_O1–O3_Å": 1.58, "bonded": "O to 1 Ir"}, "after": {"eV_against_the_top_on_the_structures_mesh": -2.54, "parting_O1–O3_Å": 2.64, "bonded": "O to 1 Ir (×2)"}}, "at_the_top": {"bonds_to_the_slab_Å": {"O3–Ir(s)": [2.13]}, "own_bonds_Å": {"O1–H2": 0.99, "O1–O3": 1.58, "O3–H4": 0.99}, "bader_charge_e": -0.02, "bader_charges_e": {"O1": -0.56, "H2": 0.55, "O3": -0.6, "H4": 0.58}, "work_function_eV": {"clean": 5.75, "with_it": 5.37}, "d_band_centre_of_the_bonded_atoms_when_clean_eV": -2.13, "largest_move_of_a_slab_atom_Å": 0.05, "wavenumbers_cm-1": "266i 54 81 127 201 272 417 617 1068 1290 3453 3481", "structure_Å": "O1 0.00 0.00 2.72; H2 0.06 0.98 2.60; O3 -1.47 -0.15 2.17; H4 -1.58 -1.11 2.39; Ir(s) -1.61 -0.09 0.05"}}, "notes": ["No barrier was sought between the gas and its adsorbed state."], "run_times": ["a search for a fragment's poses with the learned potential PET-MAD (100 atoms): 318 s on 16 vCPUs (AMD EPYC).", "a search for a step's saddles with the learned potential PET-MAD (100 atoms): 3,202 s on 16 vCPUs (AMD EPYC).", "rev-vdW-DF2 search for a saddle and its ends in our DFT code, with the learned potential PET-MAD choosing the steps, 2 runs (100 atoms): 1,446 to 1,616 s each on 16 vCPUs (AMD EPYC).", "rev-vdW-DF2 relaxation of a slab in our DFT code (96 atoms): 58 s on 16 vCPUs (AMD EPYC).", "rev-vdW-DF2 single point on a slab in our DFT code, with a search for lower electronic states, 3 runs (96 to 100 atoms): 30 to 635 s each on 16 vCPUs (AMD EPYC).", "r²SCAN+rVV10 single point on a slab in our DFT code, with a search for lower electronic states, 2 runs (96 to 100 atoms): 206 to 370 s each on 16 vCPUs (AMD EPYC).", "optB88-vdW single point on a slab in our DFT code, with a search for lower electronic states, 2 runs (96 to 100 atoms): 52 to 100 s each on 16 vCPUs (AMD EPYC).", "RPBE single point on a slab in our DFT code, with a search for lower electronic states, 2 runs (96 to 100 atoms): 39 to 102 s each on 16 vCPUs (AMD EPYC).", "searches for saddles and their ends with a learned potential, and not DFT (100 atoms): 20 s on one shared H100.", "rev-vdW-DF2 force constants of an adsorbate by finite differences in our DFT code (100 atoms): 800 s on 16 vCPUs (AMD EPYC)."]}